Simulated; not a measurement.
{"formula": "Dy3CuGeS7", "space_group": "P6_3", "property": "effective masses", "method": {"name": "r²SCAN without spin–orbit coupling or phonons, as the bare bands' conductivity masses, averaged over each edge's carriers at 300 K", "program": "Our DFT code and BoltzTraP2 26.3.1", "known_error": "We have no test with 4f electrons in the core, and in our tests against HSE06 with spin–orbit coupling, r²SCAN's mean masses were 8% off for the electrons of 12 semiconductors and 13% off for the holes of nine, which were mostly too light."}, "notes": ["A carrier's mass is the harmonic mean over directions.", "The distance to the next band is the least at one k-point, among the states within 0.1 eV of the edge.", "Real 4f levels, which are left out, can lie within the gap, and then take the place of a band edge.", "Coordinates of k are in the reciprocal axes of the conventional cell.", "The remaining notes are on the crystal's structure and ground state.", "Dy is calculated as trivalent, with its 4f electrons held in the core, so their moment and levels are left out. Its PAW file is pslibrary's, regenerated with an added f projector that was set by agreement with VASP.", "r²SCAN puts Cu's and Ag's filled d levels too high, so such a compound's gap is typically 0.6 to 1.1 eV too narrow, and can close."], "values": {"electron_mass_mₑ": 0.78, "electron_masses_by_direction_mₑ": {"in the ab plane": 1.1, "along c": 0.48}, "electron_density_of_states_mass_mₑ": 1.3, "effective_density_of_conduction_states_at_300_K_per_cm3": 3.6e+19, "conduction_bottom_at": "near k = (0, 0, 0.33)", "distance_to_the_next_conduction_band_eV": 0.39, "hole_mass_mₑ": 1.2, "hole_masses_by_direction_mₑ": {"in the ab plane": 0.91, "along c": 3.4}, "hole_density_of_states_mass_mₑ": 2.0, "effective_density_of_valence_states_at_300_K_per_cm3": 7.2e+19, "valence_top_at": "near k = (0, 0, 0.33)", "distance_to_the_next_valence_band_eV": 0.0}, "structure": {"cell": {"a": 9.822, "c": 5.837}, "sites": [["Dy", "6c", 0.1357, 0.3582, 0], ["Cu", "2a", 0, 0, 0.0665], ["Ge", "2b", "1/3", "2/3", 0.4181], ["S", "2b", "1/3", "2/3", 0.7933], ["S", "6c", 0.1013, 0.2586, 0.5451], ["S", "6c", 0.0982, 0.577, 0.2587]], "relaxed_in": "r²SCAN", "starting_structure": "a calculated one from the Materials Project"}, "ground_state": {"method": "r²SCAN", "program": "our DFT code", "energy_above_hull_meV_per_atom": 0, "magnetic_order_without_4f_moments": "none"}, "run_times": {"this_property": ["Our DFT code, r²SCAN single point with band energies, 6 runs (24 atoms, 36 k-points): from 16 s (bands at 20 k-points) to 96 s (bands at 320 k-points) on 16 vCPUs (AMD EPYC), summing to 6.3 min.", "Our DFT code, r²SCAN single point with band energies (24 atoms, 36 k-points, bands at 2 k-points): 21 s on 4 vCPUs (AMD EPYC).", "BoltzTraP2, band interpolation and Boltzmann transport (24 atoms, 7 bands, 644 irreducible k-points): 15 s on 4 vCPUs (Intel Xeon).", "Together these used 1.7 vCPU-hours."]}}